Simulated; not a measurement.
{"what": "The least recoil energy that knocks N off a surface, as in sputtering and in the ion step of plasma atomic layer etching", "surface": "bare HfN(100)", "kick": "It's given to the N atom, along the outward normal.", "series": "Other records change the material, its ending, the modifier, its coverage, the kicked atoms or the angle.", "method": "Born–Oppenheimer molecular dynamics in plane-wave PAW DFT, with r²SCAN in VASP, a cutoff of 400 eV and no dipole correction. It has a shifted 2×2 mesh, Gaussian smearing of 0.2 eV, whose free energy it follows, and the PAW files Hf_pv and N.", "search": "The kicked atoms are given one common velocity, and the rest start still, at 0 K. Velocity Verlet moves them on VASP's forces, with no thermostat and a time step that keeps each move under about 0.1 Å. As bonds stretch, the electrons are solved again from spin-polarised starts, and a lower state is taken. A trial near the threshold then goes back to about where that state became the lower. The energy that it still gains is added to the outward motion of the kicked atoms and their ligands. A trial ends once the leading atom has turned back, or has come clear, with whatever it carries, by 2.5 Å more than the covalent radii's sum and at least 4 Å, or by 0.8 Å less once it's over the whole slab and pulled by under 0.2 eV/Å. One that does neither in 1.6 ps or 700 steps, or that nears the slab's next image, counts as not leaving. One that is clear counts as leaving if it has energy to spare. That is its kinetic energy along the normal, less the binding that remains and the numerical drift of the total energy, of which a hot molecule, or one with atoms that weren't kicked, is charged only its rise's share. The binding comes from the slab and the fragment calculated apart, each neutral and as it stands. Kicks are tried until one that takes it off and one that doesn't lie within 6%. That assumes that a stronger kick never does less, which can fail where the atom runs into others or can take them with it. Where that seemed likely, a weaker kick was tried too.", "limits": "This is one site and one direction, and counts only the first flight. What leaves is taken to be neutral, and the electrons stay in their lowest state that was found. Their total spin is free to change, which a real flight may be too quick for, and would then cost more. There are no vibrations, which would spread the threshold, and no spin–orbit coupling, which would lower it for a heavy open-shell atom. It isn't the ion energy at which sputtering begins, since an ion passes on only part of its energy, and that has to be turned outwards.", "check_against_measurements": "Three thresholds in r²SCAN were checked against electron-beam damage. A threshold's largest part is the energy to free an atom, which was checked by 24 elements' cohesive energies, without zero-point or spin–orbit terms. In r²SCAN those are a mean of 0.36 eV (6%) off, and the differences between elements 0.51 eV (25%), of which 94% have the right sign. The three thresholds meet the marks that were set beforehand, and those differences miss theirs, of 20%. Neither check has a surface of this sort, so it's unchecked.", "slab": "Hf₃₂N₃₂, over 82 Å². The slab was cut from the bulk crystal, with 4 atomic layers. The lowest 2 are held at the bulk's places. Its lattice is r²SCAN+rVV10's, from our DFT code. Its free atoms were relaxed in r²SCAN in VASP, to a largest force of 0.03 eV/Å.", "threshold_in_r²SCAN": {"eV": 8.93, "between_eV": [8.693, 9.171], "found": "as the middle of those two kicks, to within 2.7%", "the_N_leaves_just_above_it_as": "N", "ratio_to_the_frozen_removal_energy": 1.05}, "the_kicked_atoms": {"about": "In r²SCAN, before the kick. Bonds are judged by distance, up to 1.25 times the covalent radii's sum, but none is counted between a compound's cations, and only one for an H on a non-metal. Bader's charges scatter by about 0.1 e between like atoms.", "kicked_mass_Da": 14.0, "depth_of_the_N_under_the_highest_atom_Å": 0.0, "bonds_to_the_rest_Å": {"N–Hf": [2.26, 2.26, 2.26, 2.26, 2.31]}, "Bader_charges_e": {"the_kicked_N": -1.91, "mean_of_the_atoms_that_hold_it": {"Hf": 1.96}}}, "frozen_removal_energy": {"about": "The energy to take the kicked atoms far away with every atom frozen, theirs and the slab's, as single points on the r²SCAN structure. The slab and the free atoms are each neutral, and each the lowest that a few starting spins led to. The other methods start from r²SCAN's electronic states, and only rVV10 has long-range dispersion. Nothing relaxes, so it's more than a desorption energy.", "eV": {"r²SCAN": 8.5, "r²SCAN+rVV10": 8.64, "PBEsol": 9.17, "RPBE": 8.09}, "the_methods": "agree that it costs energy", "spread_eV": 1.08, "spread_%_of_r²SCAN's": 12.7, "moments_in_r²SCAN_μB": {"free N": 3, "the slab that is left": 0.0}}, "trials_in_r²SCAN": [{"kick_eV": 8.693, "outcome": "the N turned back", "after_fs": 145, "steps_calculated": 78, "highest_rise_Å": 3.34, "gained_by_changes_of_spin_state_eV": 0.01, "drift_of_the_total_energy_%_of_the_kick": -0.1}, {"kick_eV": 9.171, "outcome": "N leaves", "after_fs": 62, "steps_calculated": 52, "highest_rise_Å": 3.46, "kinetic_energy_along_the_normal_eV": 0.48, "binding_that_remains_eV": 0.29, "spare_eV": 0.22, "gained_by_changes_of_spin_state_eV": 0.01, "drift_of_the_total_energy_%_of_the_kick": -0.3}, {"kick_eV": 12.2, "outcome": "N leaves", "after_fs": 41, "steps_calculated": 52, "highest_rise_Å": 3.75, "kinetic_energy_along_the_normal_eV": 3.67, "binding_that_remains_eV": 0.21, "spare_eV": 3.44, "gained_by_changes_of_spin_state_eV": 0.02, "drift_of_the_total_energy_%_of_the_kick": 0.2}], "the_slowest_flight_that_left": {"about": "In r²SCAN, after the kick of 9.171 eV. The rise, the kinetic energy and the pull are along the normal, for the centre of mass of the kicked atoms with any ligands that hung on them, less any that have broken away. Their moment is that within the PAW spheres, which hold only part of it.", "columns": ["fs", "rise_Å", "kinetic_energy_eV", "the_cell's_potential_energy_eV", "pull_back_eV_per_Å", "moment_μB"], "rows": [[4.86, 0.54, 8.43, 0.74, 2.46, 0.0], [10.07, 1.07, 6.8, 2.35, 3.59, 0.0], [14.99, 1.52, 5.04, 4.04, 4.3, 0.0], [22.26, 2.04, 2.75, 6.23, 4.21, 0.36], [32.68, 2.57, 1.23, 7.74, 1.9, 1.36], [45.15, 3.0, 0.66, 8.25, 0.76, 1.61]], "hardest_pull_eV_per_Å": 4.43, "at_a_rise_of_Å": 1.87, "as_N_comes_clear": {"angle_from_the_normal_deg": 0, "kinetic_energy_of_its_sideways_motion_eV": 0.0, "kinetic_energy_of_the_slab_eV": 0.31, "largest_move_of_an_atom_of_the_slab_Å": 0.07}}, "least_energy_of_a_particle_that_could_give_the_kick": {"about": "By the kinematics of one elastic head-on collision, from the r²SCAN threshold. They hold only for one direct hit from behind the atom, as by an electron that has crossed a thin foil, and aren't thresholds for a plasma's ions.", "an_ion_eV": {"He": 12.9, "Ne": 9.23, "Ar": 11.6, "Kr": 18.2, "Xe": 25.6}, "an_electron_keV": 54.2}, "tests_of_the_method": {"The frozen removal energy in r²SCAN on a shifted 4×4 mesh": {"eV": 8.73, "difference_eV": 0.23, "difference_%": 2.7}}, "structure": {"about": "In Å, with atoms counted from 0.", "cell": [[9.03, 0.0, 0.0], [0.0, 9.03, 0.0], [0.0, 0.0, 20.8]], "symbols": ["Hf", "Hf", "Hf", "Hf", "Hf", "Hf", "Hf", "Hf", "N", "N", "N", "N", "N", "N", "N", "N", "Hf", "Hf", "Hf", "Hf", "Hf", "Hf", "Hf", "Hf", "N", "N", "N", "N", "N", "N", "N", "N", "Hf", "Hf", "Hf", "Hf", "Hf", "Hf", "Hf", "Hf", "N", "N", "N", "N", "N", "N", "N", "N", "Hf", "Hf", "Hf", "Hf", "Hf", "Hf", "Hf", "Hf", "N", "N", "N", "N", "N", "N", "N", "N"], "positions": [[2.257, 4.515, 2.0], [4.515, 6.772, 2.0], [2.257, 0.0, 2.0], [4.515, 2.257, 2.0], [6.772, 4.515, 2.0], [0.0, 6.772, 2.0], [6.772, 0.0, 2.0], [0.0, 2.257, 2.0], [4.515, 4.515, 2.0], [6.772, 6.772, 2.0], [4.515, 0.0, 2.0], [6.772, 2.257, 2.0], [0.0, 4.515, 2.0], [2.257, 6.772, 2.0], [0.0, 0.0, 2.0], [2.257, 2.257, 2.0], [4.515, 4.515, 4.257], [6.772, 6.772, 4.257], [4.515, 0.0, 4.257], [6.772, 2.257, 4.257], [0.0, 4.515, 4.257], [2.257, 6.772, 4.257], [0.0, 0.0, 4.257], [2.257, 2.257, 4.257], [6.772, 4.515, 4.257], [0.0, 6.772, 4.257], [6.772, 0.0, 4.257], [0.0, 2.257, 4.257], [2.257, 4.515, 4.257], [4.515, 6.772, 4.257], [2.257, 0.0, 4.257], [4.515, 2.257, 4.257], [6.772, 4.515, 6.525], [0.0, 6.772, 6.525], [6.772, 0.0, 6.525], [0.0, 2.257, 6.525], [2.257, 4.515, 6.525], [4.515, 6.772, 6.525], [2.257, 0.0, 6.525], [4.515, 2.257, 6.525], [0.0, 4.515, 6.538], [2.257, 6.772, 6.538], [0.0, 0.0, 6.538], [2.257, 2.257, 6.538], [4.515, 4.515, 6.538], [6.772, 6.772, 6.538], [4.515, 0.0, 6.538], [6.772, 2.257, 6.538], [0.0, 4.515, 8.698], [2.257, 6.772, 8.698], [0.0, 0.0, 8.698], [2.257, 2.257, 8.698], [4.515, 4.515, 8.698], [6.772, 6.772, 8.698], [4.515, 0.0, 8.698], [6.772, 2.257, 8.698], [2.257, 4.515, 8.835], [4.515, 6.772, 8.835], [2.257, 0.0, 8.835], [4.515, 2.257, 8.835], [6.772, 4.515, 8.835], [0.0, 6.772, 8.835], [6.772, 0.0, 8.835], [0.0, 2.257, 8.835]], "held_atoms": [0, 1, 2, 3, 4, 5, 6, 7, 8, 9, 10, 11, 12, 13, 14, 15, 16, 17, 18, 19, 20, 21, 22, 23, 24, 25, 26, 27, 28, 29, 30, 31], "kicked_atoms": [56], "direction_of_the_kick": [0, 0, 1], "moves_of_over_0.2_Å_by_the_end_of_the_trial_at_9.171_eV": {"N 56": [0.0, 0.0, 3.46]}}, "run_times": ["r²SCAN relaxation in VASP (64 atoms): 949 s on 32 vCPUs (AMD EPYC).", "single point in VASP (r²SCAN), 6 runs (63 to 64 atoms): 233 to 773 s each on 32 vCPUs (AMD EPYC, Intel Xeon).", "single points of a free atom or molecule in VASP, in several spin states (r²SCAN) (1 atoms): 18 s on 16 vCPUs (AMD EPYC).", "a leg of a r²SCAN trajectory in VASP, 8 runs (64 atoms): 2,154 to 5,582 s each on 32 vCPUs (AMD EPYC, Intel Xeon).", "single points in VASP (r²SCAN, r²SCAN+rVV10, PBEsol, RPBE), 2 runs (63 to 64 atoms): 292 to 367 s each on 32 vCPUs (AMD EPYC, Intel Xeon).", "single points of a free atom or molecule in VASP, in several spin states (r²SCAN, r²SCAN+rVV10, PBEsol, RPBE) (1 atoms): 28 s on 16 vCPUs (AMD EPYC).", "r²SCAN single point in VASP, with Bader's charges by critic2 (64 atoms): 305 s on 32 vCPUs (AMD EPYC)."]}